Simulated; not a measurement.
{"formula": "Pd5Al2", "space_group": "Pnma", "property": "relaxed structure and formation energy", "method": {"name": "r²SCAN", "program": "dft", "known_error": "On alloys and other crystals with few anions or none in our tests, it missed measured formation enthalpies by 0.05 eV per atom and volumes by 1.5% on average."}, "notes": ["A learned potential took the relaxation's first steps, and DFT finished it. No distortion of lower symmetry was looked for, except any that an order of spins or orbitals brings, so the crystal may be unstable against one.", "The hull is built from a list of measured and predicted phases of these elements, in the same method. Most of those were relaxed by a learned potential and then loosely by DFT, which in a few left the potential's cell as it was.", "In our tests the cohesive energies of 22 transition metals missed by 0.4 eV per atom on average, and a compound carries its elements' errors in proportion.", "The states at the Fermi level are averaged over about 0.1 eV.", "A label such as Pd1 counts that element's sites, in the structure's order.", "The formation energy is relative to fcc Pd (ferromagnetic in r²SCAN, unlike the real metal; the moments lower it by about 10 meV per atom) and fcc Al.", "Our list of phases has no other structure of this formula, so none was compared."], "values": {"formation_energy_eV_per_atom": -0.731, "energy_above_hull_meV_per_atom": 0, "cohesive_energy_eV_per_atom": 4.69, "band_gap_eV": 0.0, "states_at_fermi_level_per_eV_per_atom": 0.26, "unenhanced_sommerfeld_coefficient_mJ_per_K2_per_mol_of_atoms": 0.62, "density_g_per_cm3": 9.62, "volume_Å3_per_atom": 14.45, "magnetic_order": "none", "dimensions_of_bonding": 3, "is_polar": false, "nearest_neighbours_Å": {"Pd–Al": 2.52}, "neighbours": {"Pd1": "5 Al (2 at 2.53, 1 at 2.58 and 2 at 3.06 Å) and 8 Pd at 2.74 to 2.95 Å", "Pd2": "4 Al (2 at 2.54 and 2 at 2.84 Å) and 9 Pd at 2.75 to 3.02 Å", "Pd3": "4 Al (2 at 2.52 and 2 at 3.10 Å) and 9 Pd at 2.74 to 3.02 Å", "Pd4": "4 Al at 2.52 to 2.72 Å and 8 Pd (2 at 2.79, 2 at 2.80 and 4 at 2.84 Å) [cuboctahedron]", "Pd5": "5 Al at 2.54 to 2.87 Å and 8 Pd at 2.80 to 2.95 Å", "Al1": "12 Pd (8 at 2.52 to 2.72 and 4 at 3.06 to 3.10 Å)", "Al2": "10 Pd at 2.52 to 2.87 Å"}, "shortest_distances_of_other_pairs_Å": {"Al–Al": 3.35}, "lowest_mixture_of_other_formulas": [{"formula": "Pd13Al5", "space_group": "C2/m", "share_of_atoms": 0.857, "formation_energy_eV_per_atom": -0.714, "structure_is_by_analogy": true}, {"formula": "Pd2Al", "space_group": "Pnma", "share_of_atoms": 0.143, "formation_energy_eV_per_atom": -0.828, "structure_is_from": "the Materials Project"}], "energy_above_that_mixture_meV_per_atom": 0}, "structure": {"cell": {"a": 5.41, "b": 4.06, "c": 18.425}, "sites": [["Pd", "4c", 0.0361, 0.25, 0.0885], ["Pd", "4c", 0.0374, 0.25, 0.3821], ["Pd", "4c", 0.1423, 0.25, 0.2341], ["Pd", "4c", 0.1615, 0.25, 0.8204], ["Pd", "4c", 0.1692, 0.25, 0.53], ["Al", "4c", 0.1643, 0.25, 0.6758], ["Al", "4c", 0.1975, 0.25, 0.9567]], "relaxed_in": "r²SCAN", "before_relaxation": {"source": "a guess, made by putting other elements into another crystal's structure, and relaxing or resizing it with learned potentials", "space_group": "Pnma", "cell": {"a": 5.418, "b": 4.05, "c": 18.484}, "sites": [["Pd", "4c", 0.0431, 0.25, 0.0896], ["Pd", "4c", 0.0452, 0.25, 0.3818], ["Pd", "4c", 0.1469, 0.25, 0.2354], ["Pd", "4c", 0.1541, 0.25, 0.8208], ["Pd", "4c", 0.1671, 0.25, 0.53], ["Al", "4c", 0.1616, 0.25, 0.6751], ["Al", "4c", 0.192, 0.25, 0.9575]]}}, "notes_on_the_results": {"notes": ["The relaxed crystal is itself among the listed phases, one built by analogy with a form of Pd₅Ga₂.", "No lower state came from starting with parallel spins."]}, "run_times": {"relaxation_and_ground_state": ["The learned potential PET-MAD, first guess at the structure, which DFT may not use (28 atoms): 11 s on 4 vCPUs (AMD EPYC).", "r²SCAN single point, 2 runs (28 atoms): 34 s (80 k-points, light settings) and 41 s (24 k-points, spin-polarised) on 4 vCPUs (AMD EPYC).", "r²SCAN single point, 3 runs (28 atoms): from 44 s (216 k-points) to 84 s (80 k-points, spin-polarised, light settings) on 16 vCPUs (Intel Xeon), summing to 3.1 min.", "r²SCAN relaxation (28 atoms, 96 k-points, 5 steps): 2.1 min on 16 vCPUs (Intel Xeon).", "r²SCAN single point with band energies (28 atoms, 120 k-points, bands at 126 k-points): 76 s on 16 vCPUs (AMD EPYC).", "Together these used 1.8 vCPU-hours."]}}